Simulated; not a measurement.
{"formula": "La2Y3Ru2", "space_group": "C2/m", "property": "orbital make-up of the electronic states", "method": {"name": "r²SCAN, with Löwdin's projections of the states", "program": "our DFT code", "known_error": "In our tests on 61 crystals, our DFT code and VASP agreed within 0.05 eV on a centre and 1 point on a share nine times in ten, but another choice of orbitals often changes a share by 10 to 60% of itself, and typically moves a centre by 0.1 eV, or by 0.3 for an early metal's d and 0.7 for a metal's p."}, "notes": ["Our DFT code projects the states on free atoms' orbitals, made orthogonal by Löwdin's method, and our own script averages over energy, so counts and shares are approximate.", "A shell's centre is the mean energy of the middle 80% of its filled states, over all its element's atoms, and its marks are the means around their 10% and 90% points. Its count includes its share of the bonds, so a formally empty shell has one too.", "Energies are from the Fermi level, and states are counted down to −12 eV, or −17 for La 5d and Y 4d. A shell may have gaps between its marks, so its centre is a mean and needn't be a level. Weight in a distant band can pull a mark far out, and the centre too.", "Densities of states are of both spins, and are converged to about 5%, except beside narrow peaks and in dips. Those at the Fermi level are averaged over about 0.1 eV, so beside a steep edge they take in its tail.", "The rest of the states lies in shells that aren't named, such as most elements' outer s, or in no orbital, as between the atoms. Most metals' empty p shells aren't projected on, so their neighbours' counts and shares take in part of that weight.", "The d shells of La and Y are wide enough to take in part of the neighbours' states, so their weight in the filled states and at the Fermi level can be too high.", "The f shell of La is empty in the free atom, so its count is mixed in from other states, and its weight in the filled states and at the Fermi level depends much on the projection."], "structure": {"cell": {"a": 12.367, "b": 3.853, "c": 9.124, "beta": 115.32}, "sites": [["La", "4i", 0.3267, 0, 0.2031], ["Y", "2a", 0, 0, 0], ["Y", "4i", 0.1206, 0, 0.416], ["Ru", "4i", 0.3139, 0, 0.7633]], "relaxed_in": "r²SCAN", "starting_structure": "a calculated one from the Alexandria database"}, "values": {"filled_shells": {"La 5d": {"electrons_per_atom": 2.3, "centre_eV": -1.74, "lower_mark_eV": -3.0, "upper_mark_eV": -0.3}, "La 4f": {"electrons_per_atom": 0.2, "centre_eV": -1.62, "lower_mark_eV": -2.7, "upper_mark_eV": -0.3}, "Y 4d": {"electrons_per_atom": 1.9, "centre_eV": -1.57, "lower_mark_eV": -2.8, "upper_mark_eV": -0.3}, "Ru 4d": {"electrons_per_atom": 7.5, "centre_eV": -2.0, "lower_mark_eV": -2.8, "upper_mark_eV": -1.1}}, "states_at_the_fermi_level_per_eV_per_atom": 0.73, "mean_states_per_eV_per_atom_in_ranges_from_the_fermi_level": {"−1.5 to 0 eV": 0.83, "−0.3 to 0 eV": 0.64, "0 to 0.3 eV": 0.91, "0 to 1.5 eV": 1.1}, "shares_at_the_fermi_level_percent": {"Y 4d": 39, "La 5d": 31, "Ru 4d": 11, "La 4f": 3, "the rest": 16}, "states_at_the_fermi_level_per_eV_per_atom_of_its_element": {"La 5d": 0.79, "La 4f": 0.07, "Y 4d": 0.67, "Ru 4d": 0.27}}, "ground_state": {"method": "r²SCAN", "program": "our DFT code", "energy_above_hull_meV_per_atom": 25, "magnetic_order": "none"}, "notes_on_the_results": {"notes": ["Within 1.5 eV of the Fermi level the density of states, per eV and atom and averaged over about 0.1 eV, is highest (1.32) at +0.80 eV. Within 1.5 eV of the Fermi level it is lowest (0.61) at −0.15 eV."]}, "run_times": {"this_property": ["Our DFT code, r²SCAN single point with density of states (7 atoms, 10×10×10 k-mesh, 19×19×19 k-mesh for the density of states): 1.9 min on 16 vCPUs (AMD EPYC)."]}}